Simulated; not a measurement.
{"formula": "CaZnGe2O6", "space_group": "C2/c", "property": "point defect", "of": {"defect": "Li on Ca's site"}, "method": {"name": "r²SCAN supercell at one k-point, searched from several starting structures in PBEsol, corrected for its size, and set against HSE06's band edges", "program": "VASP 6.6.1, with our DFT code for the band edges and the permittivity, and pydefect 0.10.1 for the correction", "known_error": "Twenty-four acceptors' levels were 0.26 eV from measured ones on average, and mostly too deep, and localised holes were up to 0.8 eV too deep; formation energies were 0.5 eV off for Schottky and Frenkel pairs, nearly all in halides, and a like calculation of neutral oxygen vacancies was 0.8 eV off."}, "notes": ["Charges from +1 to −1 were calculated, in a supercell of 80 atoms whose images lie 10.2 Å apart. There, at one mean-value k-point, away from Γ, VASP relaxed eight defect structures with PBEsol, and then, with r²SCAN, the best at each charge that the defect held. A relaxation stops, often at its first step in the second functional, once it is predicted to gain under 4 meV more in the first or 8 meV in the second, and that gain is counted. One that runs out of steps may have up to 50 meV left. The size correction (after Kumagai and Oba) uses a static permittivity of 9.9 to 10.4 by axis.", "The remaining notes are on the crystal's structure and ground state.", "The gap in r²SCAN is typically 20 to 30% too narrow, by our tests."], "caution": "Some of these results are doubtful; see the notes after them.", "structure": {"cell": {"a": 10.173, "b": 8.958, "c": 5.434, "beta": 105.26}, "sites": [["Ca", "4e", 0, 0.1956, 0.25], ["Zn", "4e", 0, 0.5916, 0.25], ["Ge", "8f", 0.2157, 0.0986, 0.7732], ["O", "8f", 0.1085, 0.4076, 0.1343], ["O", "8f", 0.1372, 0.2631, 0.6564], ["O", "8f", 0.1413, 0.0294, 0.0153]], "relaxed_in": "r²SCAN", "starting_structure": "a measured one from the Crystallography Open Database"}, "values": {"host_band_gap_eV": 4.5, "stable_charges": [0, -1], "further_charges_may_be_stable": true, "transition_levels": [{"charges": "0/-1", "above_valence_band_eV": 0.99, "below_conduction_band_eV": 3.51, "kind": "hole localised at the defect"}], "formation_energy_with_fermi_level_at_valence_band_top_eV": {"0": 2.22, "-1": 3.21}, "formation_energy_with_fermi_level_in_mid_gap_eV": 0.96, "growth_for_these_energies": {"favours_the_defect": "most", "chemical_potentials_from_elements_at_0_K_eV": {"Li": -3.16, "Ca": -5.98}, "in_equilibrium_with": ["the phases into which the crystal would decompose, in its place", "O₂ gas at 1000 K and 1 bar", "solid CaGe₂O₅ from the Materials Project", "solid CaGeO₃ from the Materials Project", "solid Zn₂GeO₄ from Alexandria", "solid Li₂ZnGeO₄ from the Materials Project"]}, "unpaired_electrons": {"0": 1, "-1": 0}, "capture_of_a_carrier": {"charge_before": 0, "captures": "electron", "zero_phonon_line_eV": 3.51, "relaxation_energy_eV": 1.08, "mean_phonon_energy_meV": 58, "huang_rhys_factor": 18.4, "classical_barrier_to_nonradiative_capture_eV": 1.38, "emission_peak_if_radiative_eV": 2.44, "emission_width_at_300_K_eV": 0.66}}, "ground_state": {"method": "r²SCAN", "program": "our DFT code", "energy_above_hull_meV_per_atom": 10, "magnetic_order": "none"}, "notes_on_the_results": {"notes": ["Aligned by the mean electrostatic potential, HSE06's valence-band top lies 0.88 eV below r²SCAN's, and its conduction-band bottom 0.34 eV above r²SCAN's, whose gap is 3.28 eV with the supercell's settings. Unless it is said below, a deep level stays put while those edges move, so its depth changes by that edge's shift.", "At the level (0/−1) the hole is localised on a single O (one with 1 Ge, 1 Li and 1 Zn neighbours). Its energy is taken from the orbital that it empties, in the distorted cell with that orbital filled, since r²SCAN would spread it out, and moves with the valence-band top from r²SCAN to HSE06. It isn't known whether the defect can turn positive, since no starting structure put a second hole into the first one's distortion.", "At a charge of −1, it has 4 O at 1.95 to 2.19 Å, where Ca had 8 O at 2.36 to 2.67 Å (of which 4 O are now 3.08 to 3.33 Å away), and lies 0.6 Å off the site. At a charge of 0 the defect has the localised hole. 74% of its orbital is on one O. The O's bond to Ge, of 1.73 Å, lengthens by 0.08 Å, its bond to Zn, of 2.05 Å, lengthens by 0.18 Å, and its bond to Li, of 2.16 Å, lengthens by 0.20 Å.", "These energies put the crystal 10 meV per atom above its competing phases of other formulas, which is within the functional's error, so it is taken as level with them, which narrows the chemical potentials' range or fixes them.", "At a charge of 0 the defect can capture an electron from the conduction-band bottom, which frees 3.51 eV. The atoms then move, by 2.5 amu^½ Å in mass-weighted distance, and give 1.08 eV to phonons, so the emission peaks at 2.44 eV. Of that relaxation, 0.36 eV is the correction for the cell's size, mostly for the ions' polarisation beyond it. The motion and its forces are only those within the cell. By the forces that set off that motion, the phonons' mean energy is 58 meV, and so the Huang–Rhys factor is 18. That makes the band 0.59 eV wide at half its height in the cold, and 0.66 eV at 300 K. The two states' parabolas cross 1.4 eV up, which is the classical barrier to capture without light. Any error in HSE06's gap passes into these energies. Stiff modes rule the phonons' mean energy, so the Huang–Rhys factor is a lower bound. In our tests in GaN, this method's emission peaks were 0.15 to 0.9 eV too low.", "By this method a hole also traps itself in the perfect crystal, by 0.47 eV, so no more than the rest of its depth binds it to the defect.", "O₂ is taken as no richer than at 1000 K and 1 bar, and all else is at 0 K. With the Fermi level less than 1.29 eV below the conduction-band bottom its energy is below zero, so it would form until it had pushed the Fermi level back.", "Only the nearest neighbours are listed, so longer bonds may be left out. HSE06 often makes so wide a gap too narrow, by a few tenths of an eV or, in the widest, by over 2 eV, so levels may lie further from one edge or both than is given, and one just inside the true gap may be missed. The edges' error also passes into the formation energies of charged states, and of those with a shallow or localised carrier."]}, "run_times": {"this_property": ["Our DFT code, r²SCAN single point (20 atoms, 45 k-points): 20 s on 4 vCPUs (Intel Xeon Platinum 8488C).", "Our DFT code, HSE06 single point with band energies (20 atoms, 30 k-points, bands at 1 k-point): 74 s on 16 vCPUs (Intel Xeon).", "Our DFT code, r²SCAN single point with band energies (20 atoms, 90 k-points, bands at 4 k-points): 11 s on 4 vCPUs (AMD EPYC).", "Our DFT code, r²SCAN DFPT Γ-point phonons, permittivity and Born charges with their ground state (20 atoms, 45 k-points, further k-points of its own for the field's response): 44 s on 16 vCPUs (AMD EPYC).", "pydefect, finite-size charge corrections, 16 runs: 2 to 3 s each on 4 vCPUs (AMD EPYC), summing to 41 s.", "Its runs, timed or not, include those on the perfect crystal, and any on an element, but not those behind its hull of competing phases."]}}